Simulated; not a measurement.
{"formula": "Mg6Zn5In", "space_group": "P2/m", "property": "orbital make-up of the electronic states", "method": {"name": "r²SCAN, with Löwdin's projections of the states", "program": "our DFT code", "known_error": "In our tests on 61 crystals, our DFT code and VASP agreed within 0.05 eV on a centre and 1 point on a share nine times in ten, but another choice of orbitals often changes a share by 10 to 60% of itself, and typically moves a centre by 0.1 eV, or by 0.3 for an early metal's d and 0.7 for a metal's p."}, "notes": ["Our DFT code projects the states on free atoms' orbitals, made orthogonal by Löwdin's method, and our own script averages over energy, so counts and shares are approximate.", "A shell's centre is the mean energy of the middle 80% of its filled states, over all its element's atoms, and its marks are the means around their 10% and 90% points. Its count includes its share of the bonds, so a formally empty shell has one too.", "In our tests against measurement (in arXiv:1505.05245 and arXiv:2007.11150), r²SCAN put the d states of Zn and Cd 1.6 to 3.2 eV too high.", "Energies are from the Fermi level, and states are counted down to −17 eV. A shell may have gaps between its marks, so its centre is a mean and needn't be a level. Weight in a distant band can pull a mark far out, and the centre too.", "Densities of states are of both spins, and are converged to about 5%, except beside narrow peaks and in dips. Those at the Fermi level are averaged over about 0.1 eV, so beside a steep edge they take in its tail.", "These states are calculated without spin–orbit coupling, which would split In 5p."], "caution": "Some of these results are doubtful; see the notes after them.", "structure": {"cell": {"a": 4.557, "b": 7.053, "c": 7.178, "beta": 107.65}, "sites": [["Mg", "2i", 0, 0.2328, 0], ["Mg", "4o", 0.327, 0.2414, 0.6579], ["Zn", "1d", 0.5, 0, 0], ["Zn", "2m", 0.1693, 0, 0.3325], ["Zn", "2n", 0.1683, 0.5, 0.3334], ["In", "1e", 0.5, 0.5, 0]], "relaxed_in": "r²SCAN", "starting_structure": "a calculated one from the Alexandria database"}, "values": {"filled_shells": {"Zn 3d": {"electrons_per_atom": 10.0, "centre_eV": -7.68, "lower_mark_eV": -7.9, "upper_mark_eV": -7.5}, "In 5s": {"electrons_per_atom": 1.7, "centre_eV": -6.01, "lower_mark_eV": -8.6, "upper_mark_eV": -2.2}, "In 5p": {"electrons_per_atom": 3.7, "centre_eV": -3.0, "lower_mark_eV": -6.4, "upper_mark_eV": -0.8}}, "states_at_the_fermi_level_per_eV_per_atom": 0.32, "mean_states_per_eV_per_atom_in_ranges_from_the_fermi_level": {"−1.5 to 0 eV": 0.3, "−0.3 to 0 eV": 0.3, "0 to 0.3 eV": 0.31, "0 to 1.5 eV": 0.32}, "shares_at_the_fermi_level_percent": {"In 5p": 12, "In 5s": 2, "Zn 3d": 1, "the rest": 86}, "states_at_the_fermi_level_per_eV_per_atom_of_its_element": {"Zn 3d": 0.005, "In 5s": 0.078, "In 5p": 0.45}}, "ground_state": {"method": "r²SCAN", "program": "our DFT code", "energy_above_hull_meV_per_atom": 79, "magnetic_order": "none"}, "notes_on_the_results": {"notes": ["Within 1.5 eV of the Fermi level the density of states, per eV and atom and averaged over about 0.1 eV, is highest (0.34) at +1.40 eV. Within 1.5 eV of the Fermi level it is lowest (0.29) at −1.20 eV.", "The rest of the states lies in shells that aren't named, such as most elements' outer s, or in no orbital, as between the atoms. At the Fermi level it is so large that the named shells are a poor description. Most metals' empty p shells aren't projected on, so their neighbours' counts and shares take in part of that weight."]}, "run_times": {"this_property": ["Our DFT code, r²SCAN single point with density of states (12 atoms, 200 k-points, 1,500-point k-mesh for the density of states): 51 s on 16 vCPUs (AMD EPYC)."]}}